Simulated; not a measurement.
{"formula": "SrTm2O4", "space_group": "Pnma", "property": "band gap", "method": {"name": "HSE06, without phonons or spin–orbit coupling", "program": "our DFT code"}, "notes": ["Real 4f levels can lie within the gap, and absorb light below it.", "The remaining notes are on the crystal's structure and ground state.", "Tm is calculated as trivalent, with its 4f electrons held in the core, so their moment and levels are left out. Its PAW file is pslibrary's, regenerated with an added f projector that was set by agreement with VASP.", "Tm's empty 4f level may really lie below the conduction band, and narrow the gap."], "values": {"band_gap_eV": 5.39, "gap_type": "direct", "valence_top_at": "Γ", "conduction_bottom_at": "Γ", "least_direct_gap_eV": 5.39}, "structure": {"cell": {"a": 9.966, "b": 3.344, "c": 11.744}, "sites": [["Sr", "4c", 0.2467, 0.25, 0.1504], ["Tm", "4c", 0.0745, 0.25, 0.388], ["Tm", "4c", 0.0781, 0.25, 0.8907], ["O", "4c", 0.0747, 0.25, 0.5764], ["O", "4c", 0.2898, 0.25, 0.8296], ["O", "4c", 0.3773, 0.25, 0.5201], ["O", "4c", 0.4827, 0.25, 0.2834]], "relaxed_in": "r²SCAN", "starting_structure": "a measured one from the Crystallography Open Database"}, "ground_state": {"method": "r²SCAN", "program": "our DFT code", "energy_above_hull_meV_per_atom": 0, "band_gap_eV": 4.38, "magnetic_order_without_4f_moments": "none"}, "notes_on_the_results": {"on_the_method": {"known_error": "In our tests on crystals other than halides to which it gave 4 to 6 eV, HSE06 missed 14 measured band gaps by 0.4 eV on average, nearly always too narrow, and 28 edges of absorption by as much, either way."}}, "run_times": {"this_property": ["Our DFT code, HSE06 single point with band energies (28 atoms, 12 k-points, bands at 4 k-points): 2.7 min on 16 vCPUs (AMD EPYC)."]}}